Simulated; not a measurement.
{"formula": "YSc5N6", "space_group": "C2/m", "property": "point defect", "of": {"defect": "Sc vacancy", "site": ["Sc", "4g", 0, 0.3337, 0]}, "method": {"name": "HSE06 supercell at one k-point, with the atoms held where r²SCAN left them after a search in PBEsol, and corrected for its size, with a higher spin's energy counted from its closed shell's by a second code", "program": "VASP 6.6.1, with our DFT code for the band gap and the permittivities, our DFT code for the step to the valence-band top, our DFT code for the energy of a higher spin against its closed shell, and pydefect 0.10.1 for the correction", "known_error": "This sort of defect wasn't checked systematically, but donors' levels deeper than 0.1 eV were 0.3 eV from measured ones on average, and anion vacancies' 0.5 eV. Any check of this hybrid's levels against measurement, here or in the notes, used r²SCAN's step from the supercell's highest filled level to the valence-band top. None was repeated with the hybrid's own step, which is used here. That step is calculated in our DFT code, and is taken to be the same in VASP. None of those checks against measurement had a state whose energy was counted from its closed shell's by a second code, as one is here."}, "notes": ["At a charge of −1 or above, the vacancy's holes can bond the anions around it in many ways. So further starting structures brought those anions together, or moved one towards the empty site. The most promising new structures, if any, were also relaxed in r²SCAN, and count where it finds them clearly lower. A still lower one isn't ruled out.", "Only the nearest neighbours are listed, so longer bonds may be left out."], "caution": "Some of these results are doubtful; see the notes after them.", "structure": {"cell": {"a": 5.6, "b": 9.701, "c": 5.595, "beta": 109.46}, "sites": [["Y", "2a", 0, 0, 0], ["Sc", "2d", 0, 0.5, 0.5], ["Sc", "4g", 0, 0.3337, 0], ["Sc", "4h", 0, 0.1689, 0.5], ["N", "4i", 0.2582, 0, 0.7446], ["N", "8j", 0.2434, 0.3284, 0.7453]], "relaxed_in": "r²SCAN", "starting_structure": "a calculated one from the Alexandria database"}, "values": {"host_band_gap_eV": 0.95, "stable_charges": [3, -3], "transition_levels": [{"charges": "+3/-3", "above_valence_band_eV": 0.31, "below_conduction_band_eV": 0.65}]}, "ground_state": {"method": "r²SCAN", "program": "our DFT code", "energy_above_hull_meV_per_atom": 39, "magnetic_order": "none"}, "notes_on_the_results": {"notes": ["Charges from +3 to −3 were calculated, in a supercell of 72 atoms whose images lie 9.7 Å apart. There, at one mean-value k-point, away from Γ, VASP relaxed 40 defect structures with PBEsol, and then, with r²SCAN, the best at each charge that the defect held. A relaxation stops, often at its first step in the second functional, once it is predicted to gain under 4 meV more in the first or 8 meV in the second, and that gain is counted. One that runs out of steps may have up to 50 meV left. The size correction (after Kumagai and Oba) uses a static permittivity of 61 to 68 by axis. Of three sites it is on the one that is lowest at a charge of −3, by 0.41 and 0.43 eV in PBEsol. Its other charges were started only there, and on another site its levels may differ.", "VASP then ran HSE06 on six of the defect's structures and on the perfect cell, with the atoms held. Those are the states that were stable in r²SCAN or might become so, and the hybrid hasn't tested any other charge. The valence-band top is the perfect cell's highest level, moved by HSE06's own step from its k-point to the true top, and the gap of 1.0 eV is HSE06's by our DFT code. The step from the perfect cell's highest filled level to the valence-band top is 0.50 eV, by two HSE06 runs in our DFT code on r²SCAN's structures: the perfect supercell at its one k-point, and the crystal's own cell on a k-mesh. Having only one k-point shifts that level, usually downwards through the exact exchange, and counting the step from it cancels that error.", "A hybrid can put a charge's structures and spins in another order than r²SCAN does, and tends to favour bonds between anions. So any other one that r²SCAN had relaxed was to be repeated too, if by r²SCAN's differences of energy it would come within 0.2 eV of being stable in HSE06, or within 0.8 eV where it has more such bonds than r²SCAN's choice. None came so near.", "As the Fermi level rises through the gap, the defect's charge goes from +3 to −3. (+3/−3) lies 0.31 eV above the valence-band top and 0.65 eV below the conduction-band bottom. It takes more than one electron at once (negative U), and there the charge +2 lies 0.64 eV higher by a hydrogen-like estimate, +1 lies 0.76 eV higher, 0 lies 0.89 eV higher by a hydrogen-like estimate, −1 lies 0.59 eV higher by a hydrogen-like estimate and −2 lies 0.29 eV higher by a hydrogen-like estimate.", "Counting from the valence-band top, the study from r²SCAN's energies, in the same gap, has (+3/−3) at 0.22 eV.", "At a charge of −3, its 6 nearest N (at first 2.28 Å away) move about 0.2 Å outwards. At a charge of +3, one N atom nearby moves 2.1 Å, into the empty site, and then has 2 N at 1.34 Å.", "Where a closed shell's last filled and first empty orbitals lay close in energy and were at least partly localised, our DFT code relaxed it in r²SCAN both without spin and as a triplet. For the charge of +1, where they lay 0.63 eV apart, the triplet was then relaxed in VASP too, and there it lies 0.20 eV lower than the closed shell, and so takes its place. Our DFT code then ran HSE06 on both spins, each held at its own structure in r²SCAN. The higher spin's energy is VASP's for the closed shell plus our DFT code's difference, and its atoms' spins are our DFT code's, by Hirshfeld's partition. In HSE06 the triplet at +1 is 0.24 eV lower than the closed shell, and takes its place. No state with opposed spins and no net moment was sought.", "At a charge of +3, HSE06 leaves a force of 1.2 eV/Å, net of any in the perfect cell, on an atom, so that state might gain up to some tenths of an eV by relaxing.", "The remaining notes are on the crystal's structure and ground state.", "In r²SCAN, a gap as narrow as this crystal's is often half the real one, or less."]}, "run_times": {"this_property": ["Our DFT code, r²SCAN single point (12 atoms, 4×4×4 k-mesh): 7 s on 4 vCPUs (Intel Xeon 6975P-C).", "Our DFT code, HSE06 single point with band energies (12 atoms, 5×5×5 k-mesh, bands at 2 k-points): 1.9 min on 16 vCPUs (Intel Xeon).", "Our DFT code, r²SCAN single point with band energies (12 atoms, 135 k-points, bands at 4 k-points): 12 s on 4 vCPUs (Intel Xeon 6975P-C).", "Our DFT code, r²SCAN DFPT Γ-point phonons, permittivity and Born charges with their ground state (12 atoms, 180 k-points, 8×8×8 k-mesh for the density and further k-points of its own for the field's response): 1.9 min on 16 vCPUs (AMD EPYC).", "pydefect, finite-size charge corrections, 53 runs: 1 to 4 s each on 4 vCPUs (AMD EPYC), summing to 1.9 min.", "Our DFT code, r²SCAN relaxation of a supercell's atoms, to compare its spins, 2 runs (71 atoms, 1 k-point): 53 s (3 steps) and 3.3 min (spin-polarised, 8 steps) on 4 vCPUs (Intel Xeon).", "Our DFT code, HSE06 single point of a supercell, to compare its spins, 2 runs (71 atoms, 1 k-point): 2.5 min and 5.0 min (spin-polarised) on 4 vCPUs (Intel Xeon).", "Our DFT code, HSE06 single point of the perfect supercell for the step to the valence-band top (72 atoms, 1 k-point): 68 s on 16 vCPUs (Intel Xeon).", "Our DFT code, HSE06 single point with band edges for the step to the valence-band top (12 atoms, 150 k-points): 1.7 min on 16 vCPUs (Intel Xeon).", "Its runs, timed or not, include those on the perfect crystal, and the semilocal search for the defect's structures."]}}